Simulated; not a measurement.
{"formula": "Ca2ZnAsP", "space_group": "Cmc2_1", "property": "elastic stiffness", "method": {"name": "r²SCAN, from the stresses under strains of about 1% with the atoms relaxed, at 0 K", "program": "dft", "known_error": "In our tests of r²SCAN on semiconductors and insulators without moments, the bulk modulus was typically 6% from the measured one (167 crystals), and the shear modulus 4%, mostly too high (57)."}, "notes": ["The constants are the independent ones, in Voigt's notation, with x along a and y in the plane of a and b.", "The first three moduli are a polycrystal's, as Hill's means of Reuss's and Voigt's bounds, and they give the sound speeds and the Debye temperature. The hydrostatic bulk modulus is a single crystal's, in the limit of zero pressure. The minimum conductivity is Cahill's estimate of what vibrations alone would carry in the same solid fully disordered, at high temperature, and isn't the crystal's.", "An elastically stable crystal can still have unstable vibrations.", "The remaining notes are on the crystal's structure and ground state.", "The gap in r²SCAN is typically 20 to 30% too narrow, by our tests."], "values": {"bulk_modulus_GPa": 56.1, "shear_modulus_GPa": 36.4, "young_modulus_GPa": 89.9, "poisson_ratio": 0.23, "elastically_stable": true, "elastic_constants_GPa": {"C11": 134, "C12": 35.3, "C13": 32.1, "C22": 95.9, "C23": 35.4, "C33": 79.7, "C44": 30.2, "C55": 45.1, "C66": 43.3}, "density_g_per_cm3": 3.65, "hydrostatic_bulk_modulus_GPa": 55.0, "bulk_modulus_bounds_GPa": [55.0, 57.2], "shear_modulus_bounds_GPa": [35.4, 37.5], "universal_anisotropy_index": 0.34, "bulk_over_shear_modulus": 1.54, "young_moduli_along_x_y_z_GPa": [115, 76.5, 63.6], "linear_compressibilities_along_x_y_z_per_TPa": [3.91, 5.91, 8.35], "longitudinal_sound_speed_km_per_s": 5.36, "transverse_sound_speed_km_per_s": 3.16, "mean_sound_speed_km_per_s": 3.5, "debye_temperature_K": 367, "minimum_lattice_thermal_conductivity_W_per_m_K": 0.81}, "structure": {"cell": {"a": 4.108, "b": 15.558, "c": 7.16}, "sites": [["Ca", "4a", 0, 0.0335, 0], ["Ca", "4a", 0, 0.2079, 0.3452], ["Zn", "4a", 0, 0.4044, 0.1561], ["As", "4a", 0, 0.4347, 0.7932], ["P", "4a", 0, 0.169, 0.7381]], "relaxed_in": "r²SCAN", "starting_structure": "a calculated one from the Open Quantum Materials Database"}, "ground_state": {"method": "r²SCAN", "program": "dft", "energy_above_hull_meV_per_atom": 0, "magnetic_order": "none"}, "run_times": {"this_property": ["r²SCAN relaxation in a fixed cell for the elastic constants, 6 runs (10 atoms, 80 k-points, 4 steps): 12 to 18 s each on 16 vCPUs (AMD EPYC), summing to 94 s.", "r²SCAN relaxation in a fixed cell for the elastic constants (10 atoms, 80 k-points, 2 steps): 21 s on 4 vCPUs (AMD EPYC).", "Together these used 26 vCPU-minutes."]}}